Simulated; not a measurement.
{"material": "amorphous SiO₂/largely crystalline HfO₂ with an oxide layer of 75% Zr and 25% Al", "family": "dipole layers between amorphous silica and largely crystalline hafnia", "design": {"dopant": "Zr", "codopant": "Al", "share": 25}, "added_cations_1e14_per_cm2": {"Al": 1.81, "Zr": 5.44}, "method": "Learned potentials made this structure. NEP89 quenched the two films, and PET-MAD relaxed them, and then, with every mass set to 25 u, melted the middle of the stack at 5000 K, held it at 3200 K for 4.5 ps, cooled it to 1400 K in 9 ps and then to 100 K, and relaxed it. r²SCAN at 500 eV (PAW, Γ point, dipole correction) then relaxed it for up to 12 steps, towards 0.12 eV/Å. Atoms tagged 0 stayed where the potentials put them, and those tagged 2 moved as one body. The undoped stacks' and crystalline oxides' values were calculated beforehand in the DFT code, with the same PAW files. A threshold shift is the vacuum step of a blank, which is the same stack with a layer of HfO₂, less this stack's.", "check_against_measurements": "This method missed its check: for six elements, differences between mean shifts were 0.32 V off, where 0.25 was allowed and predicting no change gives 0.44. That supports a large change's direction, and not its size. The other quantities are unchecked. Measured with Al alone, in other stacks: +40 mV for each 10¹⁴/cm² (Suarez-Segovia et al., IEEE Electron Device Letters), and +0.12 V for 0.56 nm of its oxide (Zheng et al., IEEE Transactions on Electron Devices, 2022). No measured shift was compared for Zr.", "limits": "There is no silicon channel, gate metal or fixed charge, and the layer was put at the interface by hand. The potentials have no explicit long-range electrostatics. PET-MAD's energies favour large dipoles more than r²SCAN's do, so it probably exaggerates differences between layers. The slab's free faces can set its gap. The melt's height is fixed by an assumed volume for each oxide, which the added thickness mostly repeats.", "note": "This is one small glass. Its step scatters from glass to glass by 0.6 to 1.2 V, depending on the layer, so only the mean of many is a prediction. A state's shares are as the DFT code divides it among the atoms, and another division would give other shares.", "zero_of_the_shifts": "The blank only adds HfO₂ to HfO₂, which should shift nothing, yet its vacuum step lies 0.26 ± 0.05 V from that of the stack with no layer, for an unknown cause. So the zero of these shifts is unsure by about that much, and those from the blank were mostly more negative than the measured ones. This layer's mean shift is negative from the blank and positive from the stack with no layer, so the calculation doesn't show which way it moves a threshold.", "threshold_shift_of_all_cells_V": {"mean": -0.049, "standard_error": 0.066, "cells": 128, "mean_from_the_stack_with_no_layer": 0.216}, "r2SCAN": {"vacuum_step_hafnia_less_silica_eV": -1.825, "slab_gap_eV": 4.391, "highest_filled_state_shares": {"O": 0.95, "Si": 0.01, "Hf": 0.03, "Al": 0.0, "Zr": 0.01}, "lowest_empty_state_shares": {"O": 0.34, "Si": 0.0, "Hf": 0.13, "Al": 0.0, "Zr": 0.53}, "threshold_shift_V": 0.123, "largest_force_left_eV_per_angstrom": 0.087, "dopants": {"Al": {"effective_coordination_number": 3.96, "oxygen_bond_angstrom": 1.753, "share_of_its_oxygens_on_Si": 0.38, "share_of_its_oxygens_on_Hf": 0.75}, "Zr": {"effective_coordination_number": 5.25, "oxygen_bond_angstrom": 2.078, "share_of_its_oxygens_on_Si": 0.36, "share_of_its_oxygens_on_Hf": 0.64}}, "Si_O_Si_bridges": 41, "oxygens_on_one_Si": 14, "O_O_bonds": 0}, "structure_from_the_learned_potentials": {"cell_angstrom": [10.5, 10.5, 29.0], "elements": "O O O O O Si Si Si Si O Si Si O O O O O O O O Si Si O O Si Si O O O O Si O O Si Si O O Si O O Si Si Si Si O Si O O O O O O Si Si O O O Si O O O O O Si O O O O O Si O O Hf O Hf Hf Hf Hf O O O O O O O O O O O Hf O O O O O O O O O O O O O O Hf Hf Hf O O O O O Hf Hf Hf O O O O O Hf Hf Hf Hf Hf Hf O Hf O Hf Hf O O O O O Hf Hf O O Hf O O O O O Al Zr O Zr O Zr O O O O O Zr O Al Zr O O O O Zr O", "tags": "01101001111001001110010101100011110000111111101110000111000000000011100122111121112121122122212112121221121221212121121212212222112211112122211211111111111111111111111", "positions_angstrom": [[1.5, 6.109, 8.598], [6.946, 3.226, 14.692], [8.228, 9.295, 11.283], [9.453, 1.032, 5.271], [8.312, 6.832, 11.909], [4.208, 8.184, 6.276], [9.647, 2.476, 6.066], [10.214, 6.492, 17.555], [9.29, 8.071, 11.512], [4.091, 9.44, 10.799], [8.148, 4.702, 9.414], [3.072, 6.487, 8.464], [7.533, 4.379, 7.967], [8.35, 1.451, 12.028], [8.498, 3.562, 5.652], [2.8, 2.696, 7.59], [2.244, 1.522, 9.899], [0.287, 2.554, 11.313], [3.276, 7.482, 12.449], [9.347, 2.106, 7.629], [7.524, 4.675, 6.381], [9.227, 2.782, 11.649], [7.769, 8.031, 7.709], [5.71, 7.475, 11.477], [6.704, 9.218, 7.739], [10.497, 6.65, 8.925], [6.806, 6.788, 20.078], [3.265, 4.152, 5.506], [8.193, 6.123, 5.996], [9.105, 8.671, 5.469], [1.575, 1.559, 11.38], [0.189, 6.314, 16.005], [9.016, 0.641, 9.767], [3.342, 1.525, 13.819], [9.963, 10.041, 5.782], [0.976, 9.902, 5.263], [5.645, 8.907, 6.554], [2.952, 1.328, 8.454], [2.535, 0.235, 14.42], [1.176, 0.111, 11.923], [6.821, 6.312, 11.484], [4.163, 7.814, 11.132], [7.92, 0.332, 10.943], [2.536, 3.66, 15.925], [9.613, 5.345, 9.229], [2.338, 2.895, 6.033], [6.335, 0.552, 10.63], [3.635, 6.836, 9.95], [7.029, 5.707, 9.999], [3.351, 7.867, 7.629], [0.69, 3.065, 5.901], [9.98, 10.101, 7.404], [4.397, 5.188, 6.144], [5.135, 10.271, 9.852], [5.87, 9.057, 9.089], [6.381, 5.136, 12.486], [5.934, 4.643, 5.941], [2.359, 10.478, 5.878], [3.961, 5.355, 7.712], [3.424, 9.337, 5.456], [2.252, 0.192, 7.51], [2.692, 1.472, 5.283], [4.458, 0.77, 8.718], [8.807, 7.499, 6.602], [10.143, 7.243, 7.466], [4.354, 6.725, 5.529], [10.202, 7.684, 10.174], [8.394, 3.451, 10.413], [4.913, 1.213, 13.729], [9.003, 0.622, 8.186], [7.481, 0.161, 7.756], [10.176, 8.471, 12.784], [3.979, 5.008, 23.308], [5.129, 3.257, 23.733], [8.462, 8.361, 19.67], [0.289, 10.159, 18.032], [7.319, 4.597, 16.344], [2.368, 6.812, 14.02], [10.379, 3.267, 23.737], [1.516, 10.213, 20.013], [1.443, 3.25, 19.94], [9.541, 1.387, 17.82], [2.687, 3.265, 23.684], [9.379, 10.16, 19.582], [5.45, 5.008, 21.919], [10.118, 1.267, 13.986], [6.662, 4.861, 18.395], [5.448, 8.51, 21.917], [10.376, 10.266, 23.732], [5.532, 10.244, 18.5], [7.934, 10.264, 23.683], [7.976, 8.514, 21.725], [5.45, 1.512, 21.914], [1.606, 8.466, 14.7], [2.684, 10.262, 23.68], [2.158, 9.202, 17.675], [10.145, 8.057, 18.094], [2.728, 1.517, 21.725], [9.116, 3.477, 16.391], [2.726, 8.516, 21.72], [4.557, 8.349, 18.485], [5.126, 10.261, 23.73], [5.124, 6.759, 23.732], [6.895, 3.111, 20.147], [5.971, 6.932, 18.259], [1.314, 10.267, 22.207], [2.853, 1.554, 19.586], [7.977, 5.013, 21.728], [10.375, 6.763, 23.733], [7.105, 8.597, 18.127], [7.932, 6.767, 23.683], [5.567, 3.435, 16.65], [6.568, 3.261, 22.207], [8.227, 1.442, 19.554], [1.318, 3.267, 22.209], [4.048, 5.821, 18.093], [3.963, 3.45, 19.843], [7.979, 1.516, 21.726], [6.846, 10.333, 20.094], [7.936, 3.264, 23.684], [2.574, 4.969, 19.371], [3.977, 8.51, 23.306], [9.227, 8.514, 23.311], [5.516, 3.108, 18.651], [6.564, 6.76, 22.208], [9.23, 5.013, 23.312], [2.683, 6.766, 23.676], [3.982, 1.51, 23.308], [3.121, 5.079, 15.311], [8.295, 5.061, 19.688], [6.565, 10.262, 22.207], [0.198, 8.516, 21.921], [4.853, 10.31, 16.376], [4.342, 1.487, 18.228], [2.086, 6.833, 20.01], [5.986, 6.215, 16.303], [9.231, 1.516, 23.312], [2.852, 8.687, 19.619], [0.2, 1.519, 21.921], [2.728, 5.01, 21.723], [1.313, 6.764, 22.204], [10.427, 10.244, 16.033], [3.397, 2.516, 15.165], [0.198, 5.015, 21.919], [9.376, 6.656, 20.116], [4.072, 10.314, 19.949], [7.499, 4.354, 13.491], [5.758, 1.632, 15.496], [8.67, 5.896, 17.656], [0.548, 10.01, 13.738], [0.983, 5.562, 13.443], [3.125, 9.348, 15.941], [0.64, 5.316, 18.321], [2.546, 3.72, 17.538], [8.223, 5.458, 14.715], [0.952, 3.437, 15.659], [2.659, 2.149, 12.498], [10.189, 4.853, 14.699], [7.423, 0.62, 15.44], [4.243, 5.983, 16.327], [0.328, 3.13, 17.985], [9.092, 3.805, 12.929], [1.491, 1.391, 18.055], [9.315, 3.333, 19.393], [3.753, 7.488, 15.552], [9.176, 1.385, 15.678], [6.821, 1.467, 18.099]]}, "structure_after_r2SCAN": {"cell_angstrom": [10.5, 10.5, 29.0], "elements": "O O O O O Si Si Si Si O Si Si O O O O O O O O Si Si O O Si Si O O O O Si O O Si Si O O Si O O Si Si Si Si O Si O O O O O O Si Si O O O Si O O O O O Si O O O O O Si O O Hf O Hf Hf Hf Hf O O O O O O O O O O O Hf O O O O O O O O O O O O O O Hf Hf Hf O O O O O Hf Hf Hf O O O O O Hf Hf Hf Hf Hf Hf O Hf O Hf Hf O O O O O Hf Hf O O Hf O O O O O Al Zr O Zr O Zr O O O O O Zr O Al Zr O O O O Zr O", "tags": "01101001111001001110010101100011110000111111101110000111000000000011100122111121112121122122212112121221121221212121121212212222112211112122211211111111111111111111111", "positions_angstrom": [[1.5, 6.109, 8.598], [7.008, 3.206, 14.61], [8.245, 9.302, 11.298], [9.453, 1.032, 5.271], [8.314, 6.835, 11.888], [4.208, 8.184, 6.276], [9.647, 2.476, 6.066], [10.304, 6.443, 17.484], [9.299, 8.069, 11.501], [4.091, 9.436, 10.795], [8.15, 4.708, 9.405], [3.072, 6.487, 8.464], [7.533, 4.379, 7.967], [8.355, 1.46, 12.018], [8.498, 3.562, 5.652], [2.8, 2.696, 7.59], [2.249, 1.519, 9.89], [0.296, 2.534, 11.278], [3.299, 7.473, 12.449], [9.347, 2.106, 7.629], [7.524, 4.675, 6.381], [9.242, 2.771, 11.607], [7.769, 8.031, 7.709], [5.717, 7.48, 11.466], [6.704, 9.218, 7.739], [10.501, 6.656, 8.924], [6.911, 6.738, 19.997], [3.265, 4.152, 5.506], [8.193, 6.123, 5.996], [9.105, 8.671, 5.469], [1.577, 1.538, 11.359], [0.284, 6.25, 15.937], [9.019, 0.637, 9.767], [3.384, 1.491, 13.759], [9.963, 10.041, 5.782], [0.976, 9.902, 5.263], [5.645, 8.907, 6.554], [2.952, 1.328, 8.454], [2.591, 0.2, 14.362], [1.184, 0.084, 11.891], [6.826, 6.319, 11.464], [4.17, 7.813, 11.124], [7.923, 0.329, 10.943], [2.611, 3.614, 15.874], [9.61, 5.358, 9.236], [2.338, 2.895, 6.033], [6.339, 0.544, 10.633], [3.636, 6.833, 9.95], [7.027, 5.711, 9.984], [3.351, 7.867, 7.629], [0.69, 3.065, 5.901], [9.98, 10.101, 7.404], [4.397, 5.188, 6.144], [5.136, 10.27, 9.848], [5.877, 9.057, 9.092], [6.405, 5.135, 12.466], [5.934, 4.643, 5.941], [2.359, 10.478, 5.878], [3.961, 5.355, 7.712], [3.424, 9.337, 5.456], [2.252, 0.192, 7.51], [2.692, 1.472, 5.283], [4.458, 0.77, 8.718], [8.807, 7.499, 6.602], [10.143, 7.243, 7.466], [4.354, 6.725, 5.529], [10.208, 7.699, 10.164], [8.396, 3.443, 10.386], [4.953, 1.172, 13.643], [9.003, 0.622, 8.186], [7.481, 0.161, 7.756], [10.199, 8.43, 12.777], [4.096, 4.958, 23.232], [5.246, 3.207, 23.657], [8.564, 8.317, 19.593], [0.378, 10.111, 17.959], [7.394, 4.548, 16.272], [2.41, 6.77, 14.006], [10.496, 3.216, 23.661], [1.624, 10.165, 19.942], [1.54, 3.196, 19.866], [9.64, 1.344, 17.761], [2.804, 3.214, 23.608], [9.482, 10.114, 19.511], [5.566, 4.958, 21.843], [10.189, 1.251, 13.954], [6.757, 4.808, 18.324], [5.565, 8.46, 21.841], [10.492, 10.216, 23.656], [5.631, 10.2, 18.429], [8.051, 10.214, 23.606], [8.093, 8.464, 21.649], [5.567, 1.461, 21.838], [1.673, 8.436, 14.669], [2.801, 10.211, 23.604], [2.26, 9.172, 17.602], [10.255, 8.009, 18.02], [2.845, 1.466, 21.649], [9.183, 3.432, 16.331], [2.843, 8.465, 21.644], [4.665, 8.294, 18.428], [5.243, 10.21, 23.654], [5.241, 6.708, 23.656], [6.994, 3.064, 20.077], [6.085, 6.892, 18.173], [1.431, 10.216, 22.131], [2.946, 1.509, 19.508], [8.094, 4.962, 21.651], [10.492, 6.713, 23.657], [7.216, 8.551, 18.041], [8.049, 6.717, 23.607], [5.644, 3.378, 16.582], [6.685, 3.21, 22.131], [8.327, 1.399, 19.482], [1.435, 3.217, 22.133], [4.141, 5.769, 18.034], [4.057, 3.405, 19.775], [8.096, 1.466, 21.65], [6.953, 10.274, 20.016], [8.053, 3.214, 23.608], [2.671, 4.926, 19.306], [4.094, 8.459, 23.229], [9.344, 8.463, 23.234], [5.609, 3.066, 18.586], [6.681, 6.71, 22.132], [9.347, 4.963, 23.235], [2.8, 6.715, 23.6], [4.099, 1.46, 23.232], [3.192, 5.029, 15.266], [8.398, 5.017, 19.613], [6.682, 10.212, 22.131], [0.316, 8.465, 21.844], [4.937, 10.281, 16.311], [4.442, 1.442, 18.17], [2.185, 6.79, 19.936], [6.057, 6.166, 16.23], [9.348, 1.465, 23.236], [2.955, 8.641, 19.536], [0.317, 1.469, 21.845], [2.845, 4.96, 21.647], [1.43, 6.714, 22.128], [10.469, 10.192, 15.97], [3.464, 2.472, 15.108], [0.315, 4.964, 21.842], [9.476, 6.612, 20.042], [4.174, 10.265, 19.873], [7.555, 4.359, 13.433], [5.822, 1.601, 15.397], [8.749, 5.871, 17.592], [0.59, 9.966, 13.708], [1.056, 5.501, 13.394], [3.22, 9.318, 15.864], [0.723, 5.266, 18.254], [2.64, 3.665, 17.485], [8.301, 5.43, 14.667], [1.027, 3.394, 15.622], [2.663, 2.131, 12.471], [10.259, 4.79, 14.63], [7.481, 0.589, 15.359], [4.319, 5.935, 16.271], [0.424, 3.079, 17.927], [9.144, 3.808, 12.876], [1.585, 1.344, 17.976], [9.412, 3.283, 19.333], [3.81, 7.438, 15.519], [9.231, 1.345, 15.63], [6.922, 1.424, 18.037]]}, "run_times": ["melt and quench of 2 cells with the learned potential PET-MAD, 64 runs (167 atoms): 2,811 to 7,148 s each on 4 vCPUs (AMD EPYC, Intel Xeon).", "r²SCAN relaxation, 128 runs (167 atoms): 130 to 963 s each on 16 vCPUs (AMD EPYC, Intel Xeon).", "HSE06 single point, 4 runs (167 atoms): 444 to 1,041 s each on 16 vCPUs (AMD EPYC, Intel Xeon)."]}